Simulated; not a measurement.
{"formula": "Li8GeO6", "space_group": "P6_3cm", "property": "lattice thermal conductivity", "of": {"temperature_K": 600}, "method": {"name": "the phonons' Boltzmann equation with three-phonon, four-phonon and isotope scattering, and wave-like tunnelling between branches, on forces from r²SCAN", "program": "The DFT code, phono3py 4.13 and FourPhonon 1.3, with our own scripts for the force constants", "known_error": "In our test of r²SCAN near 300 K on 7 crystals with such strongly damped phonons, it was typically a factor of 1.4 from the measured value, and mostly too low."}, "notes": ["The conductivity is a mean over directions, for the perfect lattice as it is at 0 K, whether or not that survives to this temperature.", "The force constants were fitted to the forces in 48 randomly displaced supercells, with Born charges found by perturbation theory with r²SCAN.", "The strongest bonds set the cubic forces' share, which says little of a loosely held atom.", "The carriers' medians are weighted by the heat that each mode carries, and that of the free path needn't be the product of the other two. These medians follow whichever modes still carry the heat, so more scattering can raise them.", "Branches are counted from the lowest at each wavevector.", "The phonons' mesh has 147 wavevectors, and a listed mode's share of the heat is that of all its equivalent wavevectors together. The modes nearest Γ also stand for the longer waves that the mesh misses, so their shares, and those of the lowest frequencies, depend on the mesh.", "Tunnelling between branches is in the conductivity, and is left out of the shares of the heat and of the medians.", "An element's sites are numbered in the order in which the structure lists them.", "Wavevectors q are in the reciprocal axes of the conventional cell.", "The remaining notes are on the crystal's structure and ground state.", "The gap in r²SCAN is typically 20 to 30% too narrow, by our tests."], "caution": "Some of these results are doubtful; see the notes after them.", "values": {"conductivity_W_per_m_K": 3.8, "conductivity_by_axis_W_per_m_K": {"a": 3.9, "b": 3.9, "c": 3.7}, "isotopically_pure_conductivity_W_per_m_K": 3.9, "conductivity_in_100_nm_grains_W_per_m_K": 3.3, "conductivity_by_axis_within_one_100_nm_grain_W_per_m_K": {"a": 3.4, "b": 3.4, "c": 3.1}, "frequency_below_which_heat_is_carried_in_100_nm_grains_cm-1": {"50%": 91, "90%": 206}, "percent_of_heat_by_the_lowest_three_branches_in_100_nm_grains": 70, "lattice_thermal_diffusivity_mm2_per_s": 0.94, "isochoric_heat_capacity_MJ_per_m3_K": 4.07, "heat_carriers": {"median_free_path_nm": 14, "median_speed_km_per_s": 4.4, "median_lifetime_ps": 3.2, "percent_of_heat_capacity_that_carries_half_the_heat": 0.45}, "frequency_below_which_heat_is_carried_cm-1": {"50%": 80, "90%": 147}, "percent_of_heat_by_frequency_cm-1": {"0 to 50": 26, "50 to 100": 38, "100 to 150": 26, "150 to 200": 1, "200 to 250": 1, "250 to 300": 1, "300 to 350": 1, "over 350": 5}, "percent_of_heat_by_branch": {"1": 26, "2": 34, "3": 15, "4": 5, "5": 10, "6": 1, "7 to 90": 9}, "modes_that_carry_the_most_heat": [{"branch": 2, "at": "q = (1/7, 0, 0)", "equivalent_wavevectors": 6, "frequency_cm-1": 49, "speed_km_per_s": 4.8, "lifetime_ps": 12, "percent_of_heat": 10.9}, {"branch": 3, "at": "q = (1/7, 0, 0)", "equivalent_wavevectors": 6, "frequency_cm-1": 74, "speed_km_per_s": 7.0, "lifetime_ps": 4.0, "percent_of_heat": 7.3}, {"branch": 2, "at": "q = (1/7, 0, 1/3)", "equivalent_wavevectors": 12, "frequency_cm-1": 66, "speed_km_per_s": 4.4, "lifetime_ps": 5.2, "percent_of_heat": 7.2}, {"branch": 5, "at": "q = (1/7, 0, 1/3)", "equivalent_wavevectors": 12, "frequency_cm-1": 107, "speed_km_per_s": 6.4, "lifetime_ps": 2.3, "percent_of_heat": 6.9}, {"branch": 1, "at": "q = (1/7, 0, 0)", "equivalent_wavevectors": 6, "frequency_cm-1": 44, "speed_km_per_s": 4.4, "lifetime_ps": 9.1, "percent_of_heat": 6.8}, {"branch": 1, "at": "q = (0, 0, 1/3)", "equivalent_wavevectors": 2, "frequency_cm-1": 50, "speed_km_per_s": 4.6, "lifetime_ps": 12, "percent_of_heat": 4.2}, {"branch": 2, "at": "q = (0, 0, 1/3)", "equivalent_wavevectors": 2, "frequency_cm-1": 50, "speed_km_per_s": 4.6, "lifetime_ps": 12, "percent_of_heat": 4.2}, {"branch": 1, "at": "q = (1/7, 0, 1/3)", "equivalent_wavevectors": 12, "frequency_cm-1": 62, "speed_km_per_s": 4.1, "lifetime_ps": 3.2, "percent_of_heat": 4.0}], "heat_capacity_weighted_anharmonic_linewidth_percent_of_frequency": 6.1, "cubic_forces_at_classical_thermal_displacements_percent_of_harmonic": 29, "four_phonon_percent_of_heat_carrying_phonons_scattering": 8, "tunnelling_percent_of_conductivity": 29}, "structure": {"cell": {"a": 5.473, "c": 10.673}, "sites": [["Li", "4b", "1/3", "2/3", 0], ["Li", "6c", 0.3125, 0, 0.1399], ["Li", "6c", 0.3969, 0, 0.7793], ["Ge", "2a", 0, 0, 0.4108], ["O", "2a", 0, 0, 0.2427], ["O", "4b", "1/3", "2/3", 0.1911], ["O", "6c", 0.3065, 0, 0.9578]], "relaxed_in": "r²SCAN", "starting_structure": "a measured one from the Crystallography Open Database"}, "ground_state": {"method": "r²SCAN", "program": "dft", "energy_above_hull_meV_per_atom": 4, "magnetic_order": "none"}, "notes_on_the_results": {"notes": ["The conductivity would be 7% higher without four-phonon scattering, and unchanged in the relaxation-time approximation.", "Our own correction for the longest sound waves, which phono3py's mesh samples poorly, gives 16% of the conductivity.", "The grains' walls are taken to scatter every phonon. The conductivity in grains includes 1.1 W/(m K) of tunnelling, which was calculated again with the walls' scattering added to the modes' widths. The values by axis within one grain include tunnelling.", "Tunnelling isn't calculated again for the mean values without four-phonon scattering and with one isotope of each element, but is held at 1.1 W/(m K).", "By the fitted force constants, the lowest optical mode at Γ is 119 cm⁻¹, moving the atoms mostly perpendicular to c, with 53% of its kinetic energy on Ge and 38% on O (37% on O3); and the lowest mode of the waves that double the cell, at A, is 73 cm⁻¹, moving the atoms mostly perpendicular to c, with 42% of its kinetic energy on O (24% on O3 and 12% on O2), 36% on Ge and 22% on Li. A mode can be low because its atoms are heavy, so these shares needn't show which atom is held most loosely.", "At 600 K its phonons are strongly damped. Heat then also shifts their frequencies, which is left out, and can change the value by a third or more.", "A separate calculation of its harmonic spectrum, by frozen waves, found no imaginary mode at its own wavevectors.", "The remaining notes are on the crystal's structure and ground state.", "Learned potentials relaxed some other structures of this formula and put them higher, and DFT didn't calculate them, so one may still be lower."]}, "run_times": {"this_property": ["Drawing of randomly displaced supercells: 2 s on 4 vCPUs (Intel Xeon).", "r²SCAN single point, 46 runs: from 8 s (90 atoms, 3 k-points) to 2.3 min (150 atoms, 2×2×2 k-mesh) on 4 vCPUs, summing to 24 min.", "r²SCAN single point, 5 runs: from 5 s (120 atoms, 4 k-points) to 17 s (120 atoms, 2×2×2 k-mesh) on 16 vCPUs, summing to 45 s.", "r²SCAN single point (150 atoms, 6 k-points): 3 s on one H100 GPU.", "r²SCAN DFPT permittivity and Born charges with their ground state (30 atoms, 75 k-points, further k-points of its own for the field's response): 4 s on one H100 GPU.", "phono3py and FourPhonon, phonon Boltzmann transport with three-phonon scattering and randomly sampled four-phonon processes, after a fit of force constants to given forces (30 atoms, 147 three-phonon q-points): 6.8 min on 16 vCPUs (AMD EPYC).", "Together these used 3.6 vCPU-hours and 7 s of an H100."]}}